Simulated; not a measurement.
{"formula": "Rb2UO4", "space_group": "I4/mmm", "property": "electric field gradients and quadrupole couplings", "method": {"name": "r²SCAN", "program": "dft", "known_error": "In our tests on 74 crystals, 83 quadrupole couplings of various elements lay typically 10% from the measured ones, and within 25% four times in five, though small ones can be far off."}, "notes": ["The gradients are for atoms at rest. Vzz is the tensor's principal value of largest size. A coupling is the size of eQVzz/h, for the isotope's tabulated quadrupole moment Q (Stone, IAEA, INDC(NDS)-0833, 2021). A site's number counts its element's sites in the structure's order. The gradients are calculated with harder PAW data than usual, which can change the gradients at elements other than U by about a tenth.", "Spin–orbit coupling is left out, which can move the gradients at and beside U. In our tests it moved some heavy elements' by next to nothing, and Bi's in Bi₂Se₃ by over half.", "The remaining notes are on the crystal's structure and ground state.", "Where empty 5f levels set the gap, that in r²SCAN can be far narrower than a hybrid functional's, and we haven't tested it against measurement.", "With spin–orbit coupling a gap in r²SCAN is usually too narrow, so it needn't be nearer the real one than the gap without."], "caution": "The crystal's structure or ground state is in some doubt; see the notes after the results.", "structure": {"cell": {"a": 4.363, "c": 13.939}, "sites": [["Rb", "4e", 0, 0, 0.3468], ["U", "2a", 0, 0, 0], ["O", "4c", 0, 0.5, 0], ["O", "4e", 0, 0, 0.1384]], "relaxed_in": "r²SCAN", "starting_structure": "a calculated one from the Materials Project"}, "values": {"sites": {"Rb": {"Vzz_1e21_V_per_m2": -1.73, "asymmetry": 0.0, "isotope": "87Rb", "quadrupole_coupling_size_MHz": 5.58, "highest_NQR_line_MHz": 2.79}, "U": {"Vzz_1e21_V_per_m2": 37.5, "asymmetry": 0.0, "Vzz_axis": "along c (towards a neighbouring O)"}, "O1": {"Vzz_1e21_V_per_m2": -2.86, "asymmetry": 0.54, "isotope": "17O", "quadrupole_coupling_size_MHz": 1.77, "highest_NQR_line_MHz": 0.504}, "O2": {"Vzz_1e21_V_per_m2": 1.45, "asymmetry": 0.0, "isotope": "17O", "quadrupole_coupling_size_MHz": 0.896, "highest_NQR_line_MHz": 0.269}}}, "ground_state": {"method": "r²SCAN", "program": "dft", "energy_above_hull_meV_per_atom": 0, "magnetic_order": "none"}, "notes_on_the_results": {"notes": ["The remaining notes are on the crystal's structure and ground state.", "Learned potentials relaxed some other structures of this formula and put them higher, and DFT didn't calculate them, so one may still be lower."]}, "run_times": {"this_property": ["r²SCAN single point with electric field gradients (7 atoms, 288 k-points, 800 eV cutoff): 31 s on 4 vCPUs (AMD EPYC)."]}}